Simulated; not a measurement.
{"reaction": "Se(SiMe3)Cl → SeCl + SiMe3", "what": "Loss of SiMe3 from chloro(trimethylsilyl)selenium as a radical, in the gas", "ligands": {"SiMe3": "trimethylsilyl"}, "about": "Each species is calculated as one uncharged molecule in vacuum, in its lowest form found, whatever its form in a real solid, liquid or vapour. Molecules are chosen to fill series, and some have never been made.", "series": ["Loss of SiMe3 from M(SiMe3)Cl as a radical, in the gas", "Loss of X from SeClX as a radical, in the gas", "Loss of SiMe3 from Se(SiMe3)Z as a radical, in the gas"], "method": {"program": "The DFT code, in Gaussian basis sets, with all electrons and scalar relativity (X2C).", "structures": "Shapes, conformers and spins were searched with the learned potential OrbMol-v2. The lowest few of each spin were then relaxed in PBE0-D3(BJ), which also gave the harmonic vibrations. That used x2c-TZVPPall on C and H, and the energies' basis on other atoms.", "energies": "Single points on those structures, each with a search for lower electronic states, in x2c-TZVPPall (quadruple zeta from K on) with added diffuse functions, and with no counterpoise correction. Open shells are unrestricted, and so is a singlet where that lowers it. Each species has the spin that is lowest in ωB97M-V, which is the main method. ωB97M(2) is a double hybrid.", "CCSD(T)": "On restricted Hartree–Fock orbitals, in x2c-TZVPPall, plus MP2's change on going to x2c-QZVPPall with added diffuse functions. Hf to Hg instead have cc-pwCVTZ-PP and cc-pwCVQZ-PP, with core potentials. The valence is correlated, with any shells just under it, and the rest is frozen. It isn't extrapolated to a complete basis.", "thermal_terms": "An ideal gas at 1 bar, of rigid rotors with PBE0-D3(BJ)'s unscaled harmonic vibrations. The entropy of modes under about 100 cm⁻¹ is damped by Grimme's formula. Only one conformer counts, so entropies and free energies of floppy molecules are rough. All the methods share these terms, and the spin–orbit shift.", "charges_and_bond_orders": "Intrinsic charges and spin populations come from the DFT code's own form of intrinsic atomic orbitals, and bond orders are Wiberg–Mayer indices in similar orbitals.", "spin_orbit_coupling": "Only degenerate radicals' first-order lowering is counted, from their PBE0 orbitals, or for a free atom from the DFT code's built-in PBE atom."}, "check_against_measurements": "On 36 measured main-group bond enthalpies (nearly all to H, halogens or alkyls, and none of them to Ga or In), ωB97M-V is off by a mean of 10 kJ/mol (3.1%), and passes the marks that were set beforehand. Its changes between like molecules are 18% off, and 40 of the 40 clear ones have the right sign. The other methods' mean errors are PBE0-D3(BJ) 4.7% on 39, r²SCAN-D4 5.4% on 39, ωB97M(2) 3.3%, CCSD(T) 3.3% on 38. Cases that the two ωB97M functionals were probably fitted to don't count for those.", "check_of_the_search": "Of 139 random reactions that were searched again, with 2.5 times the effort and other random starts, 0 of 263 species and 2 of 32 saddles came out over 4 kJ/mol lower. The largest fall in a barrier was 41 kJ/mol (13%). The reaction enthalpies moved by a mean of 0.1 kJ/mol (0.04%). That leaves out 1 whose repeat hadn't ended.", "products_less_reactants": {"enthalpy_at_298_K_kJ_per_mol": {"ωB97M-V": 330.6, "PBE0-D3(BJ)": 319.7, "r²SCAN-D4": 311.7, "ωB97M(2)": 334.7, "CCSD(T)": 330.2}, "agreement": "The 5 values agree on its sign. They span 23 kJ/mol, or 7% of ωB97M-V's.", "its_parts_kJ_per_mol": {"ωB97M-V electronic energy": 347.3, "spin–orbit shift": -10.5, "PBE0-D3(BJ) zero-point energy": -6.7, "heating to 298 K": 0.5}, "PBE0-D3(BJ)_entropy_at_298_K_J_per_mol_K": 157, "ωB97M-V_Gibbs_energy_at_1_bar_kJ_per_mol": {"298 K": 284, "500 K": 251, "700 K": 218}, "D3(BJ)_dispersion's_part_of_PBE0's_value_kJ_per_mol": 14.3}, "the_broken_bond_in_PBE0-D3(BJ)": {"ligand": "SiMe3", "distances_Å": {"Se–Si": 2.311}, "bond_order": 0.89, "relaxed_force_constant_N_per_m": 173, "ligand's_intrinsic_charge_e": 0.27, "ligand's_Bader_charge_e": 0.69, "electronic_energy_to_part_the_unrelaxed_fragments_kJ_per_mol": 340, "their_relaxation_afterwards_kJ_per_mol": {"the rest": -3, "the ligand": -2}}, "ceilings_on_the_rate": {"method": "A rough ceiling, as no path was searched: the equilibrium constant, times the rate at which the two products would rejoin if every collision of hard spheres 5 Å across did so, and at most kT/h. A barrier to rejoining, a change of spin or the need to line up makes the real rate lower, perhaps by powers of ten. It's the forward rate alone, in the high-pressure limit, so a small molecule at a reactor's pressure can be far slower, and a surface far faster. The rates aren't checked against measurements, and an error of 10 kJ/mol changes one 8-fold at 300 °C. The methods share their entropies, whose error can be tenfold too, and isn't in the spread.", "200 °C": {"log10_of_the_rate_per_s": {"ωB97M-V": -18.4, "PBE0-D3(BJ)": -17.2, "r²SCAN-D4": -16.3, "ωB97M(2)": -18.8, "CCSD(T)": -18.3}, "spread_across_methods_in_powers_of_ten": 2.5, "in_ωB97M-V": {"set_by": "the products' parting", "ΔH_kJ_per_mol": 329, "log10_of_the_prefactor_of_exp(−ΔH/RT)_per_s": 17.9}}, "300 °C": {"log10_of_the_rate_per_s": {"ωB97M-V": -12.0, "PBE0-D3(BJ)": -11.0, "r²SCAN-D4": -10.3, "ωB97M(2)": -12.4, "CCSD(T)": -12.0}, "spread_across_methods_in_powers_of_ten": 2.1, "in_ωB97M-V": {"set_by": "the products' parting", "ΔH_kJ_per_mol": 328, "log10_of_the_prefactor_of_exp(−ΔH/RT)_per_s": 17.9}}, "400 °C": {"log10_of_the_rate_per_s": {"ωB97M-V": -7.6, "PBE0-D3(BJ)": -6.7, "r²SCAN-D4": -6.1, "ωB97M(2)": -7.9, "CCSD(T)": -7.5}, "spread_across_methods_in_powers_of_ten": 1.8, "in_ωB97M-V": {"set_by": "the products' parting", "ΔH_kJ_per_mol": 327, "log10_of_the_prefactor_of_exp(−ΔH/RT)_per_s": 17.8}}}, "species": [{"species": "Se(SiMe3)Cl", "name": "chloro(trimethylsilyl)selenium", "formula": "C3H9ClSeSi", "spin": "singlet", "starts_relaxed": {"by the learned potential": 24, "by DFT, until clearly higher": 1}, "in_PBE0-D3(BJ)": {"bonds_to_the_centre": [{"ligand": "SiMe3", "count": 1, "distances_Å": {"Se–Si": 2.311}, "bond_order": 0.89, "relaxed_force_constant_N_per_m": 173, "ligand's_intrinsic_charge_e": 0.27}, {"ligand": "Cl", "count": 1, "distances_Å": {"Se–Cl": 2.178}, "bond_order": 0.92, "relaxed_force_constant_N_per_m": 248, "ligand's_intrinsic_charge_e": -0.24}], "angles_degrees": {"Cl–Se–Si": [96]}, "centre's_charge_e": {"intrinsic": -0.04, "Bader": -0.32}, "dipole_moment_D": 2.97, "highest_filled_level_eV": -6.57, "orbital_gap_eV": 4.51, "zero_point_energy_kJ_per_mol": 296.9, "entropy_at_298_K_J_per_mol_K": 425, "strongest_harmonic_infrared_bands_[cm⁻¹,km/mol]": [[364, 21], [626, 16], [760, 25], [862, 325], [1273, 82]], "atoms_Å": "Se 0.000 0.000 0.000; C 1.553 -0.593 2.973; Si 1.460 0.709 1.645; C 0.656 2.284 2.253; C 3.131 1.019 0.882; H 2.263 -0.294 3.749; H 1.888 -1.543 2.554; H 0.578 -0.750 3.437; H 1.266 2.720 3.048; H -0.338 2.096 2.661; H 0.570 3.025 1.456; H 3.505 0.114 0.401; H 3.079 1.809 0.131; H 3.849 1.318 1.651; Cl 1.119 -1.788 -0.541"}}, {"species": "SeCl", "name": "selenium monochloride", "formula": "ClSe", "spin": "doublet", "⟨S²⟩_in_ωB97M-V": 0.753, "starts_relaxed": {"by the learned potential": 8, "by DFT, until clearly higher": 1}, "in_PBE0-D3(BJ)": {"bonds_to_the_centre": [{"ligand": "Cl", "count": 1, "distances_Å": {"Se–Cl": 2.117}, "bond_order": 1.16, "relaxed_force_constant_N_per_m": 298, "ligand's_intrinsic_charge_e": -0.13}], "centre's_charge_e": {"intrinsic": 0.13, "Bader": 0.3}, "centre's_intrinsic_spin_population": 0.89, "dipole_moment_D": 0.67, "highest_filled_level_eV": -6.81, "orbital_gap_eV": 2.36, "zero_point_energy_kJ_per_mol": 2.7, "entropy_at_298_K_J_per_mol_K": 245, "strongest_harmonic_infrared_bands_[cm⁻¹,km/mol]": [[455, 21]], "atoms_Å": "Se 0.000 0.000 0.000; Cl -0.009 -1.930 0.871"}}, {"species": "SiMe3", "name": "trimethylsilyl radical", "formula": "C3H9Si", "smiles": "C[Si](C)C", "spin": "doublet", "⟨S²⟩_in_ωB97M-V": 0.751}], "run_times": ["search over shapes, conformers and spins, with the learned potential OrbMol-v2, 3 runs (2 to 15 atoms): 10 to 56 s each on 4 vCPUs (AMD EPYC).", "PBE0-D3(BJ) relaxations and vibrations, in the DFT code (15 atoms): 95 s on 8 vCPUs (AMD EPYC).", "single points in four functionals, with PBE0's charges and bond orders, in the DFT code (15 atoms): 143 s on 8 vCPUs (AMD EPYC).", "PBE0-D3(BJ) relaxations and vibrations, in the DFT code, 2 runs (2 to 13 atoms): 36 to 38 s each on 4 vCPUs (AMD EPYC).", "single points in four functionals, with PBE0's charges and bond orders, in the DFT code, 2 runs (2 to 13 atoms): 37 to 38 s each on 4 vCPUs (AMD EPYC).", "CCSD(T) in a triple-zeta basis, and MP2 in a quadruple-zeta one, in the DFT code, 2 runs (13 to 15 atoms): 49 to 103 s each on 16 vCPUs (AMD EPYC).", "CCSD(T) in a triple-zeta basis, and MP2 in a quadruple-zeta one, in the DFT code (2 atoms): 16 s on 4 vCPUs (AMD EPYC).", "PBE0-D3(BJ) single points of the two unrelaxed fragments, in the DFT code (2 atoms): 9 s on 4 vCPUs (AMD EPYC)."]}